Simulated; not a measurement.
{"fragment": "Al(CH3CH(CH2)CH3)Br2", "formula": "AlC4H9Br2", "abbreviations": {"CH3CH(CH2)CH3": "isobutyl, C4H9"}, "face": "D0₂₃-ZrAl₃(110)", "about": "Part of a network of reactions for the thermal atomic layer deposition of ZrAl3 on itself. The slab was cut from the crystal at rev-vdW-DF2's lattice (a = 4.007, c = 17.296 Å), and is 8.6 Å thick, with its lowest 57% of atoms held and Al outermost. In rev-vdW-DF2 it had the lowest surface energy of 26 endings of 5 low-index faces that aren't polar, each in its smallest cell, at chemical potentials midway between those of the film's equilibria with its two neighbouring solids. In rev-vdW-DF2's tests of this slab with Cl, CO and an adatom, a finer k-mesh than the energies' moved an energy of adsorption by up to 0.03 eV (1.9%), a wider cell (where the site was the same) by 0.01 eV (0.7%), and more held layers by 0.05 eV (3.6%), where the percentages are of those energies' mean size. The film is taken to be this form of the crystal, though it may grow in another, or be amorphous.", "method": "Plane-wave PAW DFT. rev-vdW-DF2 made the structures and vibrations, from starts that learned potentials proposed, and r²SCAN+rVV10, optB88-vdW and RPBE are single points on those structures. optB88-vdW is close kin to rev-vdW-DF2, so their agreement shows little, and RPBE has no dispersion, so it binds large fragments too weakly. A star marks what is adsorbed. Each fragment is alone in its cell on a clean face, where a film that grows is crowded and rough. Energies are electronic, with no zero-point energy unless they say so. The slab is Al66Zr18, with its lowest 48 atoms held, in a cell of 1.47 nm² by 27.5 Å, with a dipole correction. Its k-mesh is 2×2 shifted for structures and 3×3 shifted for energies, which are extrapolated from a Gaussian smearing of 0.2 eV. Each energy had a search for lower electronic states. rev-vdW-DF2's also tested for a magnet, and the other methods have spin only where it found one. Free molecules and solids were relaxed in rev-vdW-DF2 too, in cells and meshes of their own, and each method has one cutoff for them and the slab. Atoms count as bonded within 1.22 times the sum of their covalent radii plus 0.1 Å, and hollows of different stacking aren't told apart. Wavenumbers are with the slab held still, so by the reduced mass the stretch of a bond to one of its atoms is too low, by up to about half where that atom is much the lighter.", "search": "The learned potential PET-MAD relaxed 112 starts, which were made by docking it at random sites. It then tried 96 changes to the lowest. Another learned potential relaxed 144 more starts. DFT relaxed 5 of the proposed structures.", "known_errors": ["Against 9 binding energies of H, O and small molecules on Ru, Rh and Ir, derived from measurements, the mean absolute error was 0.33 eV (29% of the mean size) in rev-vdW-DF2, 0.49 (43%) in r²SCAN+rVV10, 0.33 (29%) in optB88-vdW and 0.29 (25%) in RPBE. In rev-vdW-DF2, all of them were too strong. RPBE's error is mostly that of NH₃ and two alkanes, which it binds too weakly or not at all. In rev-vdW-DF2, 7 differences between them of over 0.2 eV (0.61 on average) were 25% off, and 100% had the right sign. So rev-vdW-DF2 missed our pass mark (0.2 eV and 25%, with differences under 50% off and 85% right in sign). Trends between faces are barely tested. No measured case had a halogen, a precursor or a large ligand, or was on Mo or a compound.", "In all 26 whole reactions that were checked against tabulated enthalpies (of metal halides, carbonyls and RuO₄), all four methods put the way from the gaseous precursor to the film too far uphill, by a mean 1.6 to 1.9 eV a molecule (47% to 57% of the mean size). Their spread doesn't show this error, and how it's shared among the steps is unknown.", "A random 75 early fragments were searched again, about three times as hard and from another seed. In rev-vdW-DF2 that found a state over 0.1 eV lower (3% of a mean formation energy) in 6 of them, by at most 0.8 eV. The larger ones among them had had about 50 to 65 starts on PET-MAD, where later ones have 112."], "first_starts_that_became_something_else_on_PET-MAD": {"Al(CH3CH(CH2)CH3)Br* + Br*": 13, "AlBr2* + CH3CH(CH2)CH3*": 1}, "adsorption_energy_eV": {"reaction": "Al(CH3CH(CH2)CH3)Br2(g) → Al(CH3CH(CH2)CH3)Br2*", "rev-vdW-DF2": -2.19, "r²SCAN+rVV10": -2.26, "optB88-vdW": -2.2, "RPBE": -0.98, "range": "1.28 eV, 67% of their mean size (0.07 eV without RPBE)", "signs": "agree"}, "formation_energy_eV": {"reaction": "Al(solid) + 2 HBr(g) + 4 CH4(g) → Al(CH3CH(CH2)CH3)Br2* + 4.5 H2(g)", "rev-vdW-DF2": -1.79, "r²SCAN+rVV10": -1.63, "optB88-vdW": -2.05, "RPBE": 0.07, "range": "2.12 eV, 153% of their mean size (0.42 eV without RPBE)", "signs": "differ, but only by RPBE's"}, "desorption": {"about": "Whole, by detailed balance with an ideal gas, assuming that every collision sticks with no barrier, on 15 sites a nm². It may react sooner. The adsorbate's atoms vibrate harmonically on a rigid slab, with imaginary modes and those under 50 cm⁻¹ raised to that, which understates the entropy of what is loosely bound.", "°C": [200, 300, 400], "rev-vdW-DF2_zero_point_change_on_adsorbing_eV": -0.01, "free_energy_of_adsorption_at_10_Pa_eV": {"rev-vdW-DF2": [-0.79, -0.5, -0.22], "r²SCAN+rVV10": [-0.86, -0.58, -0.3], "optB88-vdW": [-0.8, -0.52, -0.24], "RPBE": [0.42, 0.71, 0.99]}, "log10_rate_constant_per_s": {"rev-vdW-DF2": [-4.7, -0.8, 2.0], "r²SCAN+rVV10": [-5.5, -1.4, 1.4], "optB88-vdW": [-4.8, -0.9, 1.9], "RPBE": [8.2, 9.9, 11.0], "range": [13.7, 11.3, 9.6], "range_without_RPBE": [0.8, 0.6, 0.6]}}, "in_rev-vdW-DF2": {"bonded": "Al to 4 Al and 1 Zr; Br to 1 Al (×2)", "bonds_to_the_slab_Å": {"Al1–Zr(s)": [2.92], "Al1–Al(s)": [2.95, 3.06, 3.08, 3.17], "Br2–Al(s)": [2.53], "Br3–Al(s)": [2.47]}, "own_bonds_Å": {"Al1–Br2": 2.55, "Al1–Br3": 2.69, "Al1–C4": 1.99, "C4–C7": 1.53, "C7–C9": 1.53, "C7–C13": 1.53}, "bader_charge_e": -1.11, "bader_charges_e": {"Al1": 1.26, "Br2": -0.82, "Br3": -0.8, "C4": -0.66, "C7": 0.07, "C9": 0.02, "C13": 0.01}, "work_function_eV": {"clean": 4.21, "with_it": 4.45}, "d_band_centre_of_the_bonded_atoms_when_clean_eV": 1.24, "largest_move_of_a_slab_atom_Å": 0.15, "wavenumbers_cm-1": "29 38 39 55 74 78 79 104 118 125 147 163 213 236 246 272 336 375 416 604 635 804 889 929 937 992 1046 1139 1153 1175 1293 1300 1345 1362 1378 1417 1434 1442 1447 2817 2872 2908 2921 2924 2967 2984 2986 2990", "poses_and_their_eV_above_it_on_the_structures_mesh": [["Al to 2 Al and 1 Zr; Br to 1 Al (×2)", 0.0], ["Al to 4 Al and 1 Zr; Br to 1 Al (×2)", 0.0], ["Al to 4 Al and 1 Zr; Br to 1 Al (×2)", 0.03]], "structure_Å": "Al1 0.00 0.00 1.47; Br2 0.41 -2.36 2.35; Br3 -2.48 0.08 2.51; C4 0.75 1.17 2.90; H5 0.54 0.69 3.88; H6 0.12 2.08 2.89; C7 2.23 1.57 2.83; H8 2.45 1.87 1.78; C9 2.54 2.78 3.71; H10 1.91 3.65 3.43; H11 2.34 2.55 4.77; H12 3.59 3.09 3.62; C13 3.15 0.40 3.19; H14 4.21 0.67 3.09; H15 2.97 0.08 4.23; H16 2.97 -0.48 2.54; Zr(s) -0.07 0.09 -1.44; Al(s) -0.57 2.60 -0.04; Al(s) -2.54 0.56 0.08; Al(s) 2.55 -0.45 -0.35; Al(s) 0.51 -2.56 -0.17"}, "run_times": ["a search for a fragment's poses with the learned potential PET-MAD (100 atoms): 947 s on 16 vCPUs (AMD EPYC).", "relaxations with a learned potential, and not DFT (100 atoms): 31 s on one shared H100.", "rev-vdW-DF2 relaxation of a slab, 6 runs (84 to 100 atoms): 34 to 417 s each on 16 vCPUs (AMD EPYC, Intel Xeon).", "rev-vdW-DF2 single point on a slab, with a search for lower electronic states, 4 runs (84 to 100 atoms): 20 to 468 s each on 16 vCPUs (AMD EPYC).", "r²SCAN+rVV10 single point on a slab, with a search for lower electronic states, 2 runs (84 to 100 atoms): 112 to 127 s each on 16 vCPUs (AMD EPYC).", "optB88-vdW single point on a slab, with a search for lower electronic states, 2 runs (84 to 100 atoms): 71 to 78 s each on 16 vCPUs (AMD EPYC).", "RPBE single point on a slab, with a search for lower electronic states, 2 runs (84 to 100 atoms): 30 to 76 s each on 16 vCPUs (AMD EPYC, Intel Xeon).", "rev-vdW-DF2 force constants of an adsorbate by finite differences in the DFT code, 3 runs (100 atoms): 454 to 658 s each on 16 vCPUs (AMD EPYC, Intel Xeon)."]}